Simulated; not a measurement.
{"series": "HCl splitting across the bonds of amorphous InGaZnO₄", "what_changes": "the bond", "about": "These values are gathered from the members' own records, and the series may have further members that aren't given here. A pair of members is compared in the methods that have both. The methods disagree on it if two put it in opposite orders, each by more than any stated margin, and it's otherwise too close to tell if one is within that margin. Signs are counted likewise. A percentage is null where the mean size is within the margin. Agreement between methods doesn't show that they're right.", "quantities": [{"quantity": "the lowest energy of reaction, in eV", "methods_and_checks": ["Plane-wave PAW DFT in VASP 6.6.1, at Γ, in periodic amorphous cells with no surface, which a learned potential quenched or annealed and DFT relaxed. The learned potential PET-MAD searched the bonds, and r²SCAN+rVV10 repeated a few. The other methods are single points at its structures. A molecule H–Y splits across a bond M–X, to give M–Y and X–H. It reacts, with no second one to help it, and energies have no zero-point term. A top is a path's highest saddle, and its barrier counts from the lowest minimum found before it, inside the film. A lowest value is among the few bonds that DFT repeated, and a typical one is a mean over about three near the potential's median. Energies over the free gas include the strain of making room in a cell of fixed volume, which a surface would spare, and which can outweigh the bonds' own energies in a dense film or for a large molecule. At a metal, Y usually ends among several cations, of which M is only one and needn't be the nearest, so a film's different bonds can give much the same products. In a silicate X may have no second Si, so that the reaction there cuts no bridge between two Si. These reactions missed our thin check against measurements: the lowest energies of reaction were about 1.1 eV (530%) too low, the measured ones lay between our lowest and typical ones, and one of three orders was wrong. In small molecules all four functionals put such tops about 0.2 eV (15%) under CCSD(T)'s, so their agreement doesn't bound the error. A typical value is also unsure by about 0.2 eV (11 to 27%), from the choice of bonds. In films with a metal, a harder search moved values by up to 0.4 eV (about half their size), and a large molecule's typical ones by far more."], "members": [{"member": "Ga–O", "note": "With the gas taken from the path's start, the film relaxes to a form 0.46 eV over its first, so energies over the bare film may be too high by as much.", "r²SCAN+rVV10": -1.11, "r²SCAN": -0.63, "rev-vdW-DF2": -1.19, "PBE0-D3(BJ)": -0.65}, {"member": "In–O", "note": "With the gas taken from the path's start, the film relaxes to a form 0.38 eV over its first, so energies over the bare film may be too high by as much.", "r²SCAN+rVV10": -0.63, "r²SCAN": -0.24, "rev-vdW-DF2": -0.15, "PBE0-D3(BJ)": -0.67}, {"member": "Zn–O", "note": "M and X stay bonded.", "r²SCAN+rVV10": -1.14, "r²SCAN": -0.73, "rev-vdW-DF2": -0.83, "PBE0-D3(BJ)": -1.13}], "agreement": {"margin": 0.1, "all methods": {"on_each_member's_sign": {"agree": 3, "disagree": 0}, "on_each_pair's_order": {"agree": 1, "disagree": 1, "too_close_to_tell": 1}}, "r²SCAN against r²SCAN+rVV10": {"on_each_member's_sign": {"agree": 3, "disagree": 0}, "on_each_pair's_order": {"agree": 2, "disagree": 0, "too_close_to_tell": 1}, "mean_difference": 0.427, "mean_absolute_difference_as_percent_of_the_mean_size": 44.4, "mean_absolute_difference_in_changes_between_members_as_percent_of_their_mean_size": 17.6}, "rev-vdW-DF2 against r²SCAN+rVV10": {"on_each_member's_sign": {"agree": 3, "disagree": 0}, "on_each_pair's_order": {"agree": 2, "disagree": 0, "too_close_to_tell": 1}, "mean_difference": 0.237, "mean_absolute_difference_as_percent_of_the_mean_size": 30.2, "mean_absolute_difference_in_changes_between_members_as_percent_of_their_mean_size": 109.8}, "PBE0-D3(BJ) against r²SCAN+rVV10": {"on_each_member's_sign": {"agree": 3, "disagree": 0}, "on_each_pair's_order": {"agree": 1, "disagree": 0, "too_close_to_tell": 2}, "mean_difference": 0.143, "mean_absolute_difference_as_percent_of_the_mean_size": 17.7, "mean_absolute_difference_in_changes_between_members_as_percent_of_their_mean_size": 98.0}}}, {"quantity": "a typical energy of reaction, in eV", "methods_and_checks": ["Plane-wave PAW DFT in VASP 6.6.1, at Γ, in periodic amorphous cells with no surface, which a learned potential quenched or annealed and DFT relaxed. The learned potential PET-MAD searched the bonds, and r²SCAN+rVV10 repeated a few. The other methods are single points at its structures. A molecule H–Y splits across a bond M–X, to give M–Y and X–H. It reacts, with no second one to help it, and energies have no zero-point term. A top is a path's highest saddle, and its barrier counts from the lowest minimum found before it, inside the film. A lowest value is among the few bonds that DFT repeated, and a typical one is a mean over about three near the potential's median. Energies over the free gas include the strain of making room in a cell of fixed volume, which a surface would spare, and which can outweigh the bonds' own energies in a dense film or for a large molecule. At a metal, Y usually ends among several cations, of which M is only one and needn't be the nearest, so a film's different bonds can give much the same products. In a silicate X may have no second Si, so that the reaction there cuts no bridge between two Si. These reactions missed our thin check against measurements: the lowest energies of reaction were about 1.1 eV (530%) too low, the measured ones lay between our lowest and typical ones, and one of three orders was wrong. In small molecules all four functionals put such tops about 0.2 eV (15%) under CCSD(T)'s, so their agreement doesn't bound the error. A typical value is also unsure by about 0.2 eV (11 to 27%), from the choice of bonds. In films with a metal, a harder search moved values by up to 0.4 eV (about half their size), and a large molecule's typical ones by far more."], "members": [{"member": "Ga–O", "note": "It's over 3 bonds. The potential found a path of this reaction's own at only 12 of 24 random bonds. M and X stay bonded at 3 of them. A doubt at one of them: With the gas taken from the path's start, the film relaxes to a form 0.72 eV over its first, so energies over the bare film may be too high by as much. A doubt at one of them: With the gas taken from the path's start, the film relaxes to a form 0.11 eV over its first, so energies over the bare film may be too high by as much.", "r²SCAN+rVV10": 1.14, "r²SCAN": 1.55, "rev-vdW-DF2": 1.51, "PBE0-D3(BJ)": 1.19}, {"member": "In–O", "note": "It's over 3 bonds. M and X stay bonded at 1 of them.", "r²SCAN+rVV10": 0.82, "r²SCAN": 1.23, "rev-vdW-DF2": 1.15, "PBE0-D3(BJ)": 0.88}, {"member": "Zn–O", "note": "It's over 3 bonds. The potential found a path of this reaction's own at only 13 of 24 random bonds. M and X stay bonded at 2 of them. A doubt at one of them: With the gas taken from the path's start, the film relaxes to a form 0.30 eV over its first, so energies over the bare film may be too high by as much. A doubt at one of them: With the gas taken from the path's start, the film relaxes to a form 0.35 eV over its first, so energies over the bare film may be too high by as much.", "r²SCAN+rVV10": 0.64, "r²SCAN": 1.04, "rev-vdW-DF2": 0.96, "PBE0-D3(BJ)": 0.64}], "agreement": {"margin": 0.1, "all methods": {"on_each_member's_sign": {"agree": 3, "disagree": 0}, "on_each_pair's_order": {"agree": 3, "disagree": 0}}, "r²SCAN against r²SCAN+rVV10": {"on_each_member's_sign": {"agree": 3, "disagree": 0}, "on_each_pair's_order": {"agree": 3, "disagree": 0}, "mean_difference": 0.407, "mean_absolute_difference_as_percent_of_the_mean_size": 46.9, "mean_absolute_difference_in_changes_between_members_as_percent_of_their_mean_size": 2.0}, "rev-vdW-DF2 against r²SCAN+rVV10": {"on_each_member's_sign": {"agree": 3, "disagree": 0}, "on_each_pair's_order": {"agree": 3, "disagree": 0}, "mean_difference": 0.34, "mean_absolute_difference_as_percent_of_the_mean_size": 39.2, "mean_absolute_difference_in_changes_between_members_as_percent_of_their_mean_size": 10.0}, "PBE0-D3(BJ) against r²SCAN+rVV10": {"on_each_member's_sign": {"agree": 3, "disagree": 0}, "on_each_pair's_order": {"agree": 3, "disagree": 0}, "mean_difference": 0.0367, "mean_absolute_difference_as_percent_of_the_mean_size": 4.2, "mean_absolute_difference_in_changes_between_members_as_percent_of_their_mean_size": 12.0}}}]}